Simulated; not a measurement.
{"formula": "Nb9VO25", "space_group": "I-4", "property": "Bader charges", "method": {"name": "r²SCAN, with Bader's analysis of the density", "program": "our DFT code", "known_error": "In our tests on over 100 crystals, our DFT code's and VASP's mean charges of an element differed by 0.01 e in the median, and by about 0.3 e at most, in perchlorates, where our DFT code's match a calculation with all the electrons."}, "notes": ["Sites are numbered by element in the order of the structure's list, and are given only where an element's atoms differ by 0.05 e or more.", "A Bader charge is not an oxidation state: in a salt it's usually smaller, and in an alloy it also counts how the atoms share the space.", "Our own script averages the atoms' charges, and gives any maximum of the density on a bond between two like atoms of a non-metal or metalloid to those atoms.", "The remaining notes are on the crystal's structure and ground state.", "In our tests on thirteen oxides of pentavalent V, the gap in r²SCAN was from 13% narrower than the measured one to 30% wider, and more often wider."], "structure": {"cell": {"a": 15.79, "c": 3.818}, "sites": [["Nb", "2a", 0, 0, 0], ["Nb", "8g", 0.106, 0.2183, 0.0002], ["Nb", "8g", 0.1161, 0.6752, 0.992], ["V", "2c", 0, 0.5, 0.25], ["O", "2b", 0, 0, 0.5], ["O", "8g", 0.012, 0.7204, 0.9924], ["O", "8g", 0.0515, 0.116, 0.0013], ["O", "8g", 0.055, 0.4271, 0.4894], ["O", "8g", 0.112, 0.2513, 0.4979], ["O", "8g", 0.1473, 0.6584, 0.5012], ["O", "8g", 0.1764, 0.783, 0.0076]], "relaxed_in": "r²SCAN", "starting_structure": "a calculated one from the Materials Project"}, "values": {"mean_charges_e": {"Nb": 2.91, "V": 2.31, "O": -1.14}, "charges_of_unlike_sites_e": {"Nb1": 2.98, "Nb2": 2.91, "Nb3": 2.89, "O1": -1.12, "O2": -1.1, "O3": -1.11, "O4": -1.05, "O5": -1.22, "O6": -1.23, "O7": -1.13}, "mean_basin_volumes_Å3": {"Nb": 9.3, "V": 7.3, "O": 15.0}}, "ground_state": {"method": "r²SCAN", "program": "our DFT code", "energy_above_hull_meV_per_atom": 0, "magnetic_order": "none"}, "notes_on_the_results": {"notes": ["The basins leave out 2% of the cell, where the density is under 0.001 electrons per bohr³."]}, "run_times": {"this_property": ["Our DFT code, r²SCAN single point with Bader charges (35 atoms, 80 k-points): 23 s on 16 vCPUs (AMD EPYC)."]}}